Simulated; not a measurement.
{"formula": "Cr4RuPd", "space_group": "F-43m", "property": "orbital make-up of the electronic states", "method": {"name": "r²SCAN, with Löwdin's projections of the states", "program": "our DFT code", "known_error": "In our tests on 61 crystals, our DFT code and VASP agreed within 0.05 eV on a centre and 1 point on a share nine times in ten, but another choice of orbitals often changes a share by 10 to 60% of itself, and typically moves a centre by 0.1 eV, or by 0.3 for an early metal's d and 0.7 for a metal's p."}, "notes": ["Our DFT code projects the states on free atoms' orbitals, made orthogonal by Löwdin's method, and our own script averages over energy, so counts and shares are approximate.", "A shell's centre is the mean energy of the middle 80% of its filled states, over all its element's atoms, and its marks are the means around their 10% and 90% points. Its count includes its share of the bonds, so a formally empty shell has one too.", "Energies are from the Fermi level, and states are counted down to −12 eV, or −17 for Cr 3d. A shell may have gaps between its marks, so its centre is a mean and needn't be a level. Weight in a distant band can pull a mark far out, and the centre too.", "Densities of states are of both spins, and are converged to about 5%, except beside narrow peaks and in dips. Those at the Fermi level are averaged over about 0.1 eV, so beside a steep edge they take in its tail.", "The rest of the states lies in shells that aren't named, such as most elements' outer s, or in no orbital, as between the atoms. Most metals' empty p shells aren't projected on, so their neighbours' counts and shares take in part of that weight."], "values": {"filled_shells": {"Cr 3d": {"electrons_per_atom": 5.2, "centre_eV": -2.45, "lower_mark_eV": -4.7, "upper_mark_eV": -0.7}, "Ru 4d": {"electrons_per_atom": 7.3, "centre_eV": -2.86, "lower_mark_eV": -5.1, "upper_mark_eV": -1.1}, "Pd 4d": {"electrons_per_atom": 9.1, "centre_eV": -4.06, "lower_mark_eV": -5.4, "upper_mark_eV": -1.5}}, "states_at_the_fermi_level_per_eV_per_atom": 0.53, "mean_states_per_eV_per_atom_in_ranges_from_the_fermi_level": {"−1.5 to 0 eV": 0.93, "−0.3 to 0 eV": 0.29, "0 to 0.3 eV": 0.95, "0 to 1.5 eV": 1.37}, "shares_at_the_fermi_level_percent": {"Cr 3d": 70, "Ru 4d": 16, "Pd 4d": 8, "the rest": 6}, "states_at_the_fermi_level_per_eV_per_atom_of_its_element": {"Cr 3d": 0.56, "Ru 4d": 0.51, "Pd 4d": 0.26}}, "structure": {"cell": {"a": 6.654}, "sites": [["Cr", "16e", 0.6233, 0.6233, 0.6233], ["Ru", "4a", 0, 0, 0], ["Pd", "4c", 0.25, 0.25, 0.25]], "relaxed_in": "r²SCAN", "starting_structure": "a calculated one from the Alexandria database"}, "ground_state": {"method": "r²SCAN", "program": "our DFT code", "energy_above_hull_meV_per_atom": 307, "magnetic_order": "none"}, "notes_on_the_results": {"notes": ["Within 1.5 eV of the Fermi level the density of states, per eV and atom and averaged over about 0.1 eV, is highest (3.12) at +1.15 eV. It stays above half of that from +0.98 to +1.28 eV. Within 1.5 eV of the Fermi level it is lowest (0.22) at −0.20 eV."]}, "run_times": {"this_property": ["Our DFT code, r²SCAN single point with density of states (6 atoms, 9×9×9 k-mesh, 17×17×17 k-mesh for the density of states): 48 s on 4 vCPUs (Intel Xeon)."]}}